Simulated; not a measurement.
{"formula": "BaZnOS", "space_group": "P3m1", "property": "electric field gradients and quadrupole couplings", "method": {"name": "r²SCAN", "program": "dft", "known_error": "In our tests on 74 crystals, 83 quadrupole couplings of various elements lay typically 10% from the measured ones, and within 25% four times in five, though small ones can be far off."}, "notes": ["The gradients are for atoms at rest. Vzz is the tensor's principal value of largest size. A coupling is the size of eQVzz/h, for the isotope's tabulated quadrupole moment Q (Stone, IAEA, INDC(NDS)-0833, 2021).", "The remaining notes are on the crystal's structure and ground state.", "The gap in r²SCAN is typically 20 to 30% too narrow, by our tests."], "structure": {"cell": {"a": 4.025, "c": 6.111}, "sites": [["Ba", "1a", 0, 0, 0], ["Zn", "1b", "1/3", "2/3", 0.4648], ["O", "1b", "1/3", "2/3", 0.1555], ["S", "1c", "2/3", "1/3", 0.5975]], "relaxed_in": "r²SCAN", "starting_structure": "a calculated one from the Alexandria database"}, "values": {"sites": {"Ba": {"Vzz_1e21_V_per_m2": 9.57, "asymmetry": 0.0, "isotope": "137Ba", "quadrupole_coupling_size_MHz": 54.6, "highest_NQR_line_MHz": 27.3}, "Zn": {"Vzz_1e21_V_per_m2": -6.81, "asymmetry": 0.0, "Vzz_axis": "along c (towards a neighbouring O)", "isotope": "67Zn", "quadrupole_coupling_size_MHz": 20.1, "highest_NQR_line_MHz": 6.03}, "O": {"Vzz_1e21_V_per_m2": 6.38, "asymmetry": 0.0, "isotope": "17O", "quadrupole_coupling_size_MHz": 3.95, "highest_NQR_line_MHz": 1.18}, "S": {"Vzz_1e21_V_per_m2": -7.55, "asymmetry": 0.0, "isotope": "33S", "quadrupole_coupling_size_MHz": 12.7, "highest_NQR_line_MHz": 6.34}}}, "ground_state": {"method": "r²SCAN", "program": "dft", "energy_above_hull_meV_per_atom": 92, "magnetic_order": "none"}, "notes_on_the_results": {"notes": ["The remaining notes are on the crystal's structure and ground state.", "The crystal lies 92 meV per atom above another structure of this formula, a measured one (COD 4310117) in space group Cmcm."]}, "run_times": {"this_property": ["r²SCAN single point with electric field gradients (4 atoms, 450 k-points): 8 s on 4 vCPUs (AMD EPYC)."]}}